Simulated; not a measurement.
{"formula": "Fe2CoRuSb8", "space_group": "P2/m", "property": "Mössbauer parameters", "of": {"nucleus": "121Sb"}, "method": {"name": "r²SCAN", "program": "dft", "known_error": "In our tests its isomer shifts missed 16 measured ones by 0.5 mm/s on average, and its quadrupole couplings missed 83 measured ones of various elements, three of them Sb's, by 10% in the median."}, "notes": ["The parameters are for atoms at rest. Velocities are for the γ ray of 37.13 keV. The coupling is eQVzz, for the ground level's tabulated quadrupole moment Q of −543 mb (Stone, IAEA, INDC(NDS)-0833, 2021). A site's number counts its element's sites in the structure's order.", "The hyperfine field rests on the calculated magnetic order, leaves out its orbital and dipolar parts, and isn't given as a value. At Sb in Pd₂MnSb it was 15% too large (Phys. Rev. C 13, OSTI 7362589).", "The isomer shift is against InSb, from the density at the nucleus by a straight line that is fitted to the measured shifts of 16 sites. In our tests that line put InSb itself at +0.47 mm/s, and not at zero. How well it ranks similar crystals hasn't been tested.", "Spin–orbit coupling is left out, which can move the gradients at and beside Sb. In our tests it moved some heavy elements' by next to nothing, and Bi's in Bi₂Se₃ by over half.", "The gradients are those of the magnetic state, whose order, uneven filling of the orbitals or slight distortion can give a site a gradient or an asymmetry that the structure's symmetry forbids.", "A range runs over a site's atoms, which the magnetic state makes differ.", "The remaining notes are on the crystal's structure and ground state.", "r²SCAN puts the magnetic metals Cr, Fe and Co too low in energy beside many of their compounds, so one that has been made can seem unstable, most of all where that element is among its competing phases.", "r²SCAN can give a metal moments that are too large, or that the real one lacks, and can choose the wrong order."], "caution": "The crystal's structure or ground state is in some doubt; see the notes after the results.", "structure": {"cell": {"a": 5.823, "b": 3.247, "c": 13.126, "beta": 89.74}, "sites": [["Fe", "2m", 0.4979, 0, 0.7537], ["Co", "1b", 0, 0.5, 0], ["Ru", "1f", 0, 0.5, 0.5], ["Sb", "2m", 0.3083, 0, 0.9296], ["Sb", "2m", 0.3195, 0, 0.4254], ["Sb", "2n", 0.1901, 0.5, 0.1778], ["Sb", "2n", 0.1928, 0.5, 0.6815]], "relaxed_in": "r²SCAN", "starting_structure": "a calculated one, made by putting other elements into a structure from the Materials Project or the Crystallography Open Database and relaxing it with the learned potential PET-OMat"}, "values": {"sites": {"Sb1": {"isomer_shift_mm_per_s": {"from": -0.52, "to": -0.46}, "quadrupole_coupling_mm_per_s": 10.41, "Vzz_1e21_V_per_m2": -23.7, "asymmetry": {"from": 0.55, "to": 0.57}, "Vzz_axis": "towards a neighbouring Fe", "contact_hyperfine_field_T": null}, "Sb2": {"isomer_shift_mm_per_s": -0.12, "quadrupole_coupling_mm_per_s": 10.27, "Vzz_1e21_V_per_m2": -23.4, "asymmetry": 0.61, "Vzz_axis": "at 17° to its shortest bond (to Fe)", "contact_hyperfine_field_T": null}, "Sb3": {"isomer_shift_mm_per_s": -0.31, "quadrupole_coupling_mm_per_s": 8.58, "Vzz_1e21_V_per_m2": -19.6, "asymmetry": 0.49, "Vzz_axis": "at 20° to its shortest bond (to Co)", "contact_hyperfine_field_T": null}, "Sb4": {"isomer_shift_mm_per_s": -0.27, "quadrupole_coupling_mm_per_s": 10.96, "Vzz_1e21_V_per_m2": -25.0, "asymmetry": 0.22, "Vzz_axis": "at 44° to its shortest bond (to Fe)", "contact_hyperfine_field_T": null}}, "mean_isomer_shift_mm_per_s": -0.3}, "ground_state": {"method": "r²SCAN", "program": "dft", "energy_above_hull_meV_per_atom": 74, "magnetic_order": "ferrimagnetic", "kind_of_order_is_decided_in_this_method": false}, "notes_on_the_results": {"notes": ["At Sb1 the calculation gives a contact hyperfine field of +6.3 to +7.9 T, counted as positive along the crystal's net spin moment.", "At Sb2 the calculation gives a contact hyperfine field of −2.9 to +1.5 T, counted as positive along the crystal's net spin moment.", "At Sb3 the calculation gives a contact hyperfine field of +0.3 T, counted as positive along the crystal's net spin moment.", "At Sb4 the calculation gives a contact hyperfine field of −0.6 T, counted as positive along the crystal's net spin moment.", "By Löwdin's projections, Sb1's valence shell holds 1.72 s and 3.35 p electrons, of which the p orbital along the axis of Vzz holds 1.26 electrons, and the two across it 1.04 each on average; Sb2's valence shell holds 1.66 s and 3.27 p electrons, of which the p orbital along the axis of Vzz holds 1.23 electrons, and the two across it 1.02 each on average; Sb4's valence shell holds 1.68 s and 3.32 p electrons, of which the p orbital along the axis of Vzz holds 1.25 electrons, and the two across it 1.04 each on average. These counts move charge from anions to cations, so they compare only between sites with like neighbours, and to about 0.03 electron. In our tests such counts followed large changes of a gradient, but not always those of about 10%. In a few test crystals an s electron was worth about −19 mm/s of shift, and a p electron +1.", "The remaining notes are on the crystal's structure and ground state.", "The magnetic order is undecided, since the lowest states are too close to rank with confidence."]}, "run_times": {"this_property": ["r²SCAN single point with electric field gradients, 2 runs (24 atoms, spin-polarised): 4.4 min (405 k-points) and 5.2 min (192 k-points) on 16 vCPUs.", "r²SCAN single point (24 atoms, 192 k-points, spin-polarised): 4.2 min on 16 vCPUs (AMD EPYC).", "Together these used 3.7 vCPU-hours."]}}